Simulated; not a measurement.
{"formula": "Y5PTe5", "space_group": "C2/m", "property": "band gap", "method": {"name": "HSE06, without phonons or spin–orbit coupling, but for the values that name the coupling", "program": "dft", "known_error": "In our tests HSE06 closed several narrow gaps, of up to 0.3 eV, and an optical one of 0.75 eV. A zero can also be false where the real crystal has a lower symmetry."}, "notes": ["The calculation keeps the crystal's symmetry, so it could miss a gap that needs orbitals or charges to order, or atoms to pair."], "structure": {"cell": {"a": 13.502, "b": 6.052, "c": 8.5, "beta": 108.79}, "sites": [["Y", "2a", 0, 0, 0], ["Y", "4i", 0.3449, 0, 0.1562], ["Y", "4i", 0.3465, 0, 0.6872], ["P", "2b", 0, 0.5, 0], ["Te", "2d", 0, 0.5, 0.5], ["Te", "4i", 0.1627, 0, 0.8221], ["Te", "4i", 0.1714, 0, 0.3367]], "relaxed_in": "r²SCAN+rVV10", "starting_structure": "a calculated one from the Alexandria database"}, "values": {"band_gap_eV": 0.0, "band_gap_with_spin_orbit_eV": 0.0}, "ground_state": {"method": "r²SCAN+rVV10", "program": "dft", "energy_above_hull_meV_per_atom": 30, "band_gap_eV": 0.0, "band_gap_with_spin_orbit_eV": 0.0, "magnetic_order": "none"}, "notes_on_the_results": {"notes": ["When HSE06 is made self-consistent with spin–orbit coupling, there is still no gap."]}, "run_times": {"this_property": ["HSE06 single point with band energies (11 atoms, 50 k-points, bands at 8 k-points): 29 s on 16 vCPUs (AMD EPYC).", "r²SCAN+SOC single point with band energies (11 atoms, 100 k-points, with a search for the band edges over many further k-points): 21 s on 16 vCPUs (AMD EPYC).", "HSE06+SOC single point with band energies (11 atoms, 50 k-points, bands at 3 k-points): 1.9 min on 32 vCPUs (AMD EPYC).", "r²SCAN single point (11 atoms, 30 k-points): 9 s on 4 vCPUs (Intel Xeon).", "r²SCAN single point (11 atoms, 288 k-points): 13 s on 16 vCPUs (AMD EPYC).", "r²SCAN single point with band energies (11 atoms, 135 k-points, bands at 206 k-points): 19 s on 16 vCPUs (AMD EPYC).", "Together these used 85 vCPU-minutes."]}}